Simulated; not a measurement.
{"formula": "YAuSnTe3", "space_group": "P2_1/m", "property": "electric field gradients and quadrupole couplings", "method": {"name": "r²SCAN+rVV10", "program": "dft", "known_error": "These runs use's own PAW data, which differ from the ground state's."}, "notes": ["The gradients are for atoms at rest. Vzz is the tensor's principal value of largest size. A coupling is the size of eQVzz/h, for the isotope's tabulated quadrupole moment Q (Stone, IAEA, INDC(NDS)-0833, 2021). A site's number counts its element's sites in the structure's order.", "Spin–orbit coupling is left out, which can move the gradients at and beside Au, Sn and Te. In our tests it moved some heavy elements' by next to nothing, and Bi's in Bi₂Se₃ by over half.", "The remaining notes are on the crystal's structure and ground state.", "Without spin–orbit coupling, a narrow gap in r²SCAN+rVV10 of a compound of Sb, Te, Hg or Tl can be too wide as well as too narrow."], "caution": "Some of these results are doubtful; see the notes after them.", "structure": {"cell": {"a": 8.241, "b": 4.299, "c": 10.597, "beta": 107.06}, "sites": [["Y", "2e", 0.2138, 0.25, 0.178], ["Au", "2e", 0.6172, 0.25, 0.5998], ["Sn", "2e", 0.8076, 0.25, 0.2974], ["Te", "2e", 0.0759, 0.25, 0.8714], ["Te", "2e", 0.2034, 0.25, 0.4684], ["Te", "2e", 0.5314, 0.25, 0.8285]], "relaxed_in": "r²SCAN+rVV10", "starting_structure": "a calculated one from the Open Quantum Materials Database"}, "values": {"sites": {"Y": {"Vzz_1e21_V_per_m2": -1.13, "asymmetry": 0.92}, "Au": {"Vzz_1e21_V_per_m2": 22.5, "asymmetry": 0.55, "Vzz_axis": "at 77° to its shortest bond (to Te)", "isotope": "197Au", "quadrupole_coupling_size_MHz": 297, "highest_NQR_line_MHz": 156}, "Sn": {"Vzz_1e21_V_per_m2": 3.33, "asymmetry": 0.15}, "Te1": {"Vzz_1e21_V_per_m2": -17.2, "asymmetry": 0.05}, "Te2": {"Vzz_1e21_V_per_m2": -18.3, "asymmetry": 0.82}, "Te3": {"Vzz_1e21_V_per_m2": 34.6, "asymmetry": 0.09}}}, "ground_state": {"method": "r²SCAN+rVV10", "program": "dft", "energy_above_hull_meV_per_atom": 74, "magnetic_order": "none"}, "notes_on_the_results": {"notes": ["By Löwdin's projections in the DFT code, Au's d orbitals hold 9.75 electrons, and dxy + dx²−y² − (dxz + dyz)/2 − dz² is −0.02, with z along the axis of Vzz. These counts move charge from anions to cations, so they compare only between sites with like neighbours, and to about 0.03 electron. A positive imbalance makes Vzz more positive, but uneven p orbitals, which aren't counted, often outweigh it.", "The gradient at Au is less sure than the known error says. Those of linear gold(I) were 11 to 38% too small, and those of square-planar gold(III) up to 1.9 mm/s off, most of all where the measured one is near zero.", "Where the asymmetry is near 1, Vzz's sign and axis say little."]}, "run_times": {"this_property": ["r²SCAN+rVV10 single point with electric field gradients (12 atoms, 120 k-points): 56 s on 4 vCPUs (Intel Xeon).", "r²SCAN+rVV10 single point (12 atoms, 120 k-points): 13 s on 16 vCPUs (AMD EPYC).", "Together these used 7.2 vCPU-minutes."]}}